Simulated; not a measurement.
{"formula": "CoNi8Cu2", "space_group": "C2/m", "property": "magnetocrystalline anisotropy and orbital moments", "method": {"name": "r²SCAN with spin–orbit coupling, in the projected form, by second variation, summed by tetrahedra, without the spins' canting", "program": "dft", "known_error": "On 20 ferromagnetic metals in our tests, given their measured structures and orders, it had the measured easy direction for 16 and the anisotropy constant within a factor of two for 10, but another order can reverse its sign. r²SCAN has no unique form for spins that can tilt. On 60 random magnets with small cells, in the DFT code but with smearing, older PAW data and coarser k-meshes, the spin–orbit part in its multicollinear form, which we trust less, differed from the projected form's by a median of 21%, and had the other sign for 6."}, "notes": ["The anisotropy field is 2K/M, the magnetic hardness is √(K/μ₀M²), and the bound on the energy product is for a coercivity as large as that field.", "The anisotropy is for 0 K, and includes the dipolar energy. We haven't tested the orbital moments against measurements.", "An element's sites are numbered as they come in the structure.", "The remaining notes are on the crystal's structure and ground state.", "r²SCAN puts the magnetic metals Cr, Fe and Co too low in energy beside many of their compounds, so one that has been made can seem unstable, most of all where that element is among its competing phases.", "r²SCAN can give a metal moments that are too large, or that the real one lacks, and can choose the wrong order."], "structure": {"cell": {"a": 12.585, "b": 3.516, "c": 5.5, "beta": 104.9}, "sites": [["Co", "2a", 0, 0, 0], ["Ni", "4i", 0.0884, 0, 0.4494], ["Ni", "4i", 0.1808, 0, 0.9092], ["Ni", "4i", 0.3657, 0, 0.8252], ["Ni", "4i", 0.4565, 0, 0.2726], ["Cu", "4i", 0.2738, 0, 0.3647]], "relaxed_in": "r²SCAN", "starting_structure": "a calculated one from the Alexandria database"}, "values": {"anisotropy_constant_MJ_per_m3": 0.36, "anisotropy_energy_meV_per_magnetic_atom": 0.029, "easy_axis": "b", "hard_axis": "[−0.62 0 1]", "direction_is_clear_of_the_k_point_error": true, "anisotropy_field_T": 1.2, "magnetic_hardness_parameter": 0.92, "bound_on_the_energy_product_kJ_per_m3": 106, "spin_magnetisation_T": 0.73, "orbital_moments_μB": {"spins along b": {"Co": 0.082, "Ni1": 0.053, "Ni2": 0.05, "Ni3": 0.053, "Ni4": 0.05}, "spins along [0.36 0 1]": {"Co": 0.086, "Ni1": 0.052, "Ni2": 0.05, "Ni3": 0.049, "Ni4": 0.049}}}, "ground_state": {"method": "r²SCAN", "program": "dft", "energy_above_hull_meV_per_atom": 34, "magnetic_order": "ferromagnetic"}, "notes_on_the_results": {"notes": ["Spin–orbit coupling is added to the collinear state by second variation. In r²SCAN the spin moments within atomic spheres are Co 2.06, Ni1 0.71, Ni2 0.73, Ni3 0.75, Ni4 0.79 μB. The magnetic atoms are taken to be those of Co, Ni1, Ni2, Ni3 and Ni4.", "The easiest direction is b. Spins along [0.36 0 1] cost 0.0294 meV per magnetic atom more, and along [−0.62 0 1], the hardest, 0.0588. The barrier between the first two is K = 0.360 MJ/m³, to within about 0.023 from the k-points and how they are summed.", "In meV per magnetic atom, the energy along [0.36 0 1] less that along b is made of +0.0297 from spin–orbit coupling in second variation with smearing, −0.0026 from removing the smearing and +0.0023 from the dipolar fields between the atoms (without a sample's shape). Half the change in each element's spin–orbit energy is Co −0.0149, Ni +0.0408, Cu +0.0035. That splits what two elements cause together equally between them, and would add up to the first part if second order were exact.", "Orbital moments are means over a site's atoms, projected on orthogonalised (Löwdin) atomic orbitals, in second variation, and positive where parallel to the atom's spin.", "The dipolar part is summed over the spin density of the run without spin–orbit coupling. It leaves out each atom's field on itself, taking an atom to be all the points that lie nearest to it.", "In its projected form, r²SCAN sees the spin density only along the direction that is being tested, so a tilt of the spins away from that direction has no exchange field. Symmetry lets the spins cant when they lie along some of these directions. The projected form leaves out the energy of that canting, which can exceed the whole anisotropy, and reverse its sign.", "The finest k-mesh has 3,240 points. The directions' energies are summed on it by tetrahedra, which have no smearing but converge more slowly with the k-mesh. The density, the spin and orbital moments and the elements' shares have a Gaussian smearing of 0.1 eV. The PAW data and the cutoff, of 561 eV, are the defaults of the DFT code."]}, "run_times": {"this_property": ["r²SCAN single point (11 atoms, 405 k-points, spin-polarised): 54 s on 8 vCPUs (Intel Xeon).", "NumPy and SciPy, dipolar sum over the spin density: 4 s on 8 vCPUs (Intel Xeon).", "r²SCAN single point with force-theorem magnetic anisotropy, continued from the converged state (11 atoms, 405 k-points, 3,240-point k-mesh for the non-self-consistent bands, spin-polarised): 6.5 min on 8 vCPUs (Intel Xeon).", "Together these used 60 vCPU-minutes."]}}